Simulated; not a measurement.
{"series": "On surfaces of HfF₄, a metal atom takes 3 Cl in exchange for the surface's halide", "what_changes": "the face or the site", "about": "These values are gathered from the members' own records, and the series may have further members that aren't given here. A pair of members is compared in the methods that have both. The methods disagree on it if two put it in opposite orders, each by more than any stated margin, and it's otherwise too close to tell if one is within that margin. Signs are counted likewise. A percentage is null where the mean size is within the margin. Agreement between methods doesn't show that they're right.", "quantities": [{"quantity": "the energy to take up the last ligand from its acid, in eV", "methods_and_checks": ["A model of a step in thermal atomic layer etching. Materials and reagents are varied systematically, so this pair needn't be a known or workable etch. Each value is the energy of its equation's right side less the left, so a large positive one is a very unfavourable step. What isn't in square brackets is a gas. Each gas is the one written molecule, though some would condense or form dimers, as those of Al and Ga do strongly. Plane-wave PAW DFT, with no zero-point terms. Learned potentials proposed the structures, r²SCAN+rVV10 converged them, and any other method is a single point on those. RPBE has no dispersion term, so can put a state that dispersion binds, as it does a large adsorbed molecule, far too high. This sort missed our check against the temperatures at which chlorosilanes and TiCl₄ begin to etch fluoride powders, which tests only an order. Over 17 cases, the energy of an atom's whole removal from one flat face in r²SCAN+rVV10 put 28 of 38 like pairs (74%) in the measured order, where the mark was 75% and chance gives 50%. Those cases rest on seven slabs, and no other ligand or sort of surface was tested. With two or more ligands on the atom, one search alone can miss a far lower form. "], "members": [{"member": "HfF₄(-111)", "note": "[Hf with 2 Cl] + HCl → [Hf with 3 Cl] + HF. By a learned potential, the surface with 3 Cl on its Hf atom and 3 F fewer is metastable by about 0.3 eV. This slab ends otherwise than ZrF₄'s of the same face, with two terminal F on the site for one, so their difference isn't the element's.", "r²SCAN+rVV10": 0.53, "HSE06-D3(BJ)": 0.41, "rev-vdW-DF2": 0.51, "RPBE": 0.65, "ωB97M-V": 0.55}, {"member": "HfF₄(100)", "note": "[Hf with 2 Cl] + HCl → [Hf with 3 Cl] + HF. By a learned potential, the surface with 3 Cl on its Hf atom and 3 F fewer is metastable by about 0.2 eV.", "r²SCAN+rVV10": 0.6, "HSE06-D3(BJ)": 0.49, "rev-vdW-DF2": 0.59, "RPBE": 0.8, "ωB97M-V": 0.58}, {"member": "HfF₄(100) with one added HfF₄ unit", "note": "[Hf with 2 Cl] + HCl → [Hf with 3 Cl] + HF. It starts from a rebuilt surface, 0.09 eV below the prepared one in r²SCAN+rVV10, in which the Hf atom has 6 F as neighbours. HSE06-D3(BJ), rev-vdW-DF2 and above all RPBE put the prepared surface below the rebuilt one, which shifts their values wherever only one side is rebuilt. With 2 Cl, 1 of the surface's own F has gone to a new site, and that state's energy includes this, on which the methods can differ much.", "r²SCAN+rVV10": 0.31, "HSE06-D3(BJ)": 0.02, "rev-vdW-DF2": 0.15, "RPBE": -0.18, "ωB97M-V": 0.32}, {"member": "amorphous HfF₄", "note": "[Hf with 2 Cl] + HCl → [Hf with 3 Cl] + HF. Its own record lists a doubt.", "r²SCAN+rVV10": 0.43, "HSE06-D3(BJ)": 0.31, "rev-vdW-DF2": 0.41, "RPBE": 0.53, "ωB97M-V": 0.43}], "agreement": {"margin": 0.03, "all methods but RPBE": {"on_each_member's_sign": {"agree": 3, "disagree": 0, "too_close_to_tell": 1}, "on_each_pair's_order": {"agree": 5, "disagree": 0, "too_close_to_tell": 1}}, "all methods": {"on_each_member's_sign": {"agree": 3, "disagree": 1}, "on_each_pair's_order": {"agree": 5, "disagree": 0, "too_close_to_tell": 1}}, "HSE06-D3(BJ) against r²SCAN+rVV10": {"on_each_member's_sign": {"agree": 3, "disagree": 0, "too_close_to_tell": 1}, "on_each_pair's_order": {"agree": 6, "disagree": 0}, "mean_difference": -0.16, "mean_absolute_difference_as_percent_of_the_mean_size": 34.2, "mean_absolute_difference_in_changes_between_members_as_percent_of_their_mean_size": 55.7}, "rev-vdW-DF2 against r²SCAN+rVV10": {"on_each_member's_sign": {"agree": 4, "disagree": 0}, "on_each_pair's_order": {"agree": 6, "disagree": 0}, "mean_difference": -0.0525, "mean_absolute_difference_as_percent_of_the_mean_size": 11.2, "mean_absolute_difference_in_changes_between_members_as_percent_of_their_mean_size": 46.4}, "ωB97M-V against r²SCAN+rVV10": {"on_each_member's_sign": {"agree": 4, "disagree": 0}, "on_each_pair's_order": {"agree": 5, "disagree": 0, "too_close_to_tell": 1}, "mean_difference": 0.0025, "mean_absolute_difference_as_percent_of_the_mean_size": 2.7, "mean_absolute_difference_in_changes_between_members_as_percent_of_their_mean_size": 13.4}, "RPBE against r²SCAN+rVV10": {"on_each_member's_sign": {"agree": 3, "disagree": 1}, "on_each_pair's_order": {"agree": 6, "disagree": 0}, "mean_difference": -0.0175, "mean_absolute_difference_as_percent_of_the_mean_size": 48.7, "mean_absolute_difference_in_changes_between_members_as_percent_of_their_mean_size": 215.5}}}, {"quantity": "the energy for the atom to leave with its ligands, in eV", "methods_and_checks": ["A model of a step in thermal atomic layer etching. Materials and reagents are varied systematically, so this pair needn't be a known or workable etch. Each value is the energy of its equation's right side less the left, so a large positive one is a very unfavourable step. What isn't in square brackets is a gas. Each gas is the one written molecule, though some would condense or form dimers, as those of Al and Ga do strongly. Plane-wave PAW DFT, with no zero-point terms. Learned potentials proposed the structures, r²SCAN+rVV10 converged them, and any other method is a single point on those. RPBE has no dispersion term, so can put a state that dispersion binds, as it does a large adsorbed molecule, far too high. This sort missed our check against the temperatures at which chlorosilanes and TiCl₄ begin to etch fluoride powders, which tests only an order. Over 17 cases, the energy of an atom's whole removal from one flat face in r²SCAN+rVV10 put 28 of 38 like pairs (74%) in the measured order, where the mark was 75% and chance gives 50%. Those cases rest on seven slabs, and no other ligand or sort of surface was tested. With two or more ligands on the atom, one search alone can miss a far lower form. "], "members": [{"member": "HfF₄(-111)", "note": "[Hf with 3 Cl] → [vacancy] + HfFCl₃. By a learned potential, the surface with 3 Cl on its Hf atom and 3 F fewer is metastable by about 0.3 eV. This slab ends otherwise than ZrF₄'s of the same face, with two terminal F on the site for one, so their difference isn't the element's.", "r²SCAN+rVV10": 2.55, "HSE06-D3(BJ)": 2.51, "rev-vdW-DF2": 2.0, "RPBE": 0.53, "ωB97M-V": 2.54}, {"member": "HfF₄(100)", "note": "[Hf with 3 Cl] → [vacancy] + HfFCl₃. By a learned potential, the surface with 3 Cl on its Hf atom and 3 F fewer is metastable by about 0.2 eV.", "r²SCAN+rVV10": 3.01, "HSE06-D3(BJ)": 2.7, "rev-vdW-DF2": 2.08, "RPBE": -0.3, "ωB97M-V": 3.12}, {"member": "HfF₄(100) with one added HfF₄ unit", "note": "[Hf with 3 Cl] → [vacancy] + HfFCl₃. It starts from a rebuilt surface, 0.09 eV below the prepared one in r²SCAN+rVV10, in which the Hf atom has 6 F as neighbours. HSE06-D3(BJ), rev-vdW-DF2 and above all RPBE put the prepared surface below the rebuilt one, which shifts their values wherever only one side is rebuilt.", "r²SCAN+rVV10": 1.85, "HSE06-D3(BJ)": 1.57, "rev-vdW-DF2": 1.21, "RPBE": -0.49, "ωB97M-V": 1.93}, {"member": "amorphous HfF₄", "note": "[Hf with 3 Cl] → [vacancy] + HfFCl₃. Its own record lists a doubt.", "r²SCAN+rVV10": 2.69, "HSE06-D3(BJ)": 2.54, "rev-vdW-DF2": 1.97, "RPBE": 0.1, "ωB97M-V": 2.78}], "agreement": {"margin": 0.03, "all methods but RPBE": {"on_each_member's_sign": {"agree": 4, "disagree": 0}, "on_each_pair's_order": {"agree": 5, "disagree": 0, "too_close_to_tell": 1}}, "all methods": {"on_each_member's_sign": {"agree": 2, "disagree": 2}, "on_each_pair's_order": {"agree": 3, "disagree": 3}}, "HSE06-D3(BJ) against r²SCAN+rVV10": {"on_each_member's_sign": {"agree": 4, "disagree": 0}, "on_each_pair's_order": {"agree": 5, "disagree": 0, "too_close_to_tell": 1}, "mean_difference": -0.195, "mean_absolute_difference_as_percent_of_the_mean_size": 7.7, "mean_absolute_difference_in_changes_between_members_as_percent_of_their_mean_size": 26.0}, "rev-vdW-DF2 against r²SCAN+rVV10": {"on_each_member's_sign": {"agree": 4, "disagree": 0}, "on_each_pair's_order": {"agree": 5, "disagree": 0, "too_close_to_tell": 1}, "mean_difference": -0.71, "mean_absolute_difference_as_percent_of_the_mean_size": 28.1, "mean_absolute_difference_in_changes_between_members_as_percent_of_their_mean_size": 33.7}, "ωB97M-V against r²SCAN+rVV10": {"on_each_member's_sign": {"agree": 4, "disagree": 0}, "on_each_pair's_order": {"agree": 6, "disagree": 0}, "mean_difference": 0.0675, "mean_absolute_difference_as_percent_of_the_mean_size": 2.9, "mean_absolute_difference_in_changes_between_members_as_percent_of_their_mean_size": 10.2}, "RPBE against r²SCAN+rVV10": {"on_each_member's_sign": {"agree": 2, "disagree": 2}, "on_each_pair's_order": {"agree": 3, "disagree": 3}, "mean_difference": -2.56, "mean_absolute_difference_as_percent_of_the_mean_size": 101.6, "mean_absolute_difference_in_changes_between_members_as_percent_of_their_mean_size": 113.8}}}, {"quantity": "the energy of the whole removal from this site, in eV", "methods_and_checks": ["A model of a step in thermal atomic layer etching. Materials and reagents are varied systematically, so this pair needn't be a known or workable etch. Each value is the energy of its equation's right side less the left, so a large positive one is a very unfavourable step. What isn't in square brackets is a gas. Each gas is the one written molecule, though some would condense or form dimers, as those of Al and Ga do strongly. Plane-wave PAW DFT, with no zero-point terms. Learned potentials proposed the structures, r²SCAN+rVV10 converged them, and any other method is a single point on those. RPBE has no dispersion term, so can put a state that dispersion binds, as it does a large adsorbed molecule, far too high. This sort missed our check against the temperatures at which chlorosilanes and TiCl₄ begin to etch fluoride powders, which tests only an order. Over 17 cases, the energy of an atom's whole removal from one flat face in r²SCAN+rVV10 put 28 of 38 like pairs (74%) in the measured order, where the mark was 75% and chance gives 50%. Those cases rest on seven slabs, and no other ligand or sort of surface was tested. With two or more ligands on the atom, one search alone can miss a far lower form. "], "members": [{"member": "HfF₄(-111)", "note": "[surface] + 3 HCl → [vacancy] + HfFCl₃ + 3 HF. This slab ends otherwise than ZrF₄'s of the same face, with two terminal F on the site for one, so their difference isn't the element's.", "r²SCAN+rVV10": 3.52, "HSE06-D3(BJ)": 3.17, "rev-vdW-DF2": 2.98, "RPBE": 1.82, "ωB97M-V": 3.51}, {"member": "HfF₄(100)", "note": "[surface] + 3 HCl → [vacancy] + HfFCl₃ + 3 HF.", "r²SCAN+rVV10": 4.21, "HSE06-D3(BJ)": 3.6, "rev-vdW-DF2": 3.32, "RPBE": 1.47, "ωB97M-V": 4.24}, {"member": "HfF₄(100) with one added HfF₄ unit", "note": "[surface] + 3 HCl → [vacancy] + HfFCl₃ + 3 HF. It starts from a rebuilt surface, 0.09 eV below the prepared one in r²SCAN+rVV10, in which the Hf atom has 6 F as neighbours. HSE06-D3(BJ), rev-vdW-DF2 and above all RPBE put the prepared surface below the rebuilt one, which shifts their values wherever only one side is rebuilt.", "r²SCAN+rVV10": 2.77, "HSE06-D3(BJ)": 1.98, "rev-vdW-DF2": 1.9, "ωB97M-V": 2.82}, {"member": "amorphous HfF₄", "note": "[surface] + 3 HCl → [vacancy] + HfFCl₃ + 3 HF. Its own record lists a doubt.", "r²SCAN+rVV10": 3.56, "HSE06-D3(BJ)": 3.1, "rev-vdW-DF2": 2.86, "RPBE": 1.37, "ωB97M-V": 3.61}]}, {"quantity": "the energy to take up the last ligand from another reagent, in eV", "methods_and_checks": ["A model of a step in thermal atomic layer etching. Materials and reagents are varied systematically, so this pair needn't be a known or workable etch. Each value is the energy of its equation's right side less the left, so a large positive one is a very unfavourable step. What isn't in square brackets is a gas. Each gas is the one written molecule, though some would condense or form dimers, as those of Al and Ga do strongly. Plane-wave PAW DFT, with no zero-point terms. Learned potentials proposed the structures, r²SCAN+rVV10 converged them, and any other method is a single point on those. RPBE has no dispersion term, so can put a state that dispersion binds, as it does a large adsorbed molecule, far too high. This sort missed our check against the temperatures at which chlorosilanes and TiCl₄ begin to etch fluoride powders, which tests only an order. Over 17 cases, the energy of an atom's whole removal from one flat face in r²SCAN+rVV10 put 28 of 38 like pairs (74%) in the measured order, where the mark was 75% and chance gives 50%. Those cases rest on seven slabs, and no other ligand or sort of surface was tested. With two or more ligands on the atom, one search alone can miss a far lower form. "], "members": [{"member": "HfF₄(-111)", "note": "[Hf with 2 Cl] + SiCl₄ → [Hf with 3 Cl] + SiFCl₃. By a learned potential, the surface with 3 Cl on its Hf atom and 3 F fewer is metastable by about 0.3 eV. This slab ends otherwise than ZrF₄'s of the same face, with two terminal F on the site for one, so their difference isn't the element's.", "r²SCAN+rVV10": -0.01, "HSE06-D3(BJ)": -0.03, "rev-vdW-DF2": 0.03, "RPBE": 0.19, "ωB97M-V": 0.03}, {"member": "HfF₄(100)", "note": "[Hf with 2 Cl] + SiCl₄ → [Hf with 3 Cl] + SiFCl₃. By a learned potential, the surface with 3 Cl on its Hf atom and 3 F fewer is metastable by about 0.2 eV.", "r²SCAN+rVV10": 0.06, "HSE06-D3(BJ)": 0.06, "rev-vdW-DF2": 0.11, "RPBE": 0.34, "ωB97M-V": 0.06}, {"member": "HfF₄(100) with one added HfF₄ unit", "note": "[Hf with 2 Cl] + SiCl₄ → [Hf with 3 Cl] + SiFCl₃. It starts from a rebuilt surface, 0.09 eV below the prepared one in r²SCAN+rVV10, in which the Hf atom has 6 F as neighbours. HSE06-D3(BJ), rev-vdW-DF2 and above all RPBE put the prepared surface below the rebuilt one, which shifts their values wherever only one side is rebuilt. With 2 Cl, 1 of the surface's own F has gone to a new site, and that state's energy includes this, on which the methods can differ much.", "r²SCAN+rVV10": -0.24, "HSE06-D3(BJ)": -0.41, "rev-vdW-DF2": -0.33, "RPBE": -0.64, "ωB97M-V": -0.2}, {"member": "amorphous HfF₄", "note": "[Hf with 2 Cl] + SiCl₄ → [Hf with 3 Cl] + SiFCl₃. Its own record lists a doubt.", "r²SCAN+rVV10": -0.11, "rev-vdW-DF2": -0.07, "RPBE": 0.07, "ωB97M-V": -0.1}]}, {"quantity": "the energy of the whole removal from this site by that reagent, in eV", "methods_and_checks": ["A model of a step in thermal atomic layer etching. Materials and reagents are varied systematically, so this pair needn't be a known or workable etch. Each value is the energy of its equation's right side less the left, so a large positive one is a very unfavourable step. What isn't in square brackets is a gas. Each gas is the one written molecule, though some would condense or form dimers, as those of Al and Ga do strongly. Plane-wave PAW DFT, with no zero-point terms. Learned potentials proposed the structures, r²SCAN+rVV10 converged them, and any other method is a single point on those. RPBE has no dispersion term, so can put a state that dispersion binds, as it does a large adsorbed molecule, far too high. This sort missed our check against the temperatures at which chlorosilanes and TiCl₄ begin to etch fluoride powders, which tests only an order. Over 17 cases, the energy of an atom's whole removal from one flat face in r²SCAN+rVV10 put 28 of 38 like pairs (74%) in the measured order, where the mark was 75% and chance gives 50%. Those cases rest on seven slabs, and no other ligand or sort of surface was tested. With two or more ligands on the atom, one search alone can miss a far lower form. "], "members": [{"member": "HfF₄(-111)", "note": "[surface] + 3 SiCl₄ → [vacancy] + HfFCl₃ + 3 SiFCl₃. This slab ends otherwise than ZrF₄'s of the same face, with two terminal F on the site for one, so their difference isn't the element's.", "r²SCAN+rVV10": 1.89, "HSE06-D3(BJ)": 1.86, "rev-vdW-DF2": 1.54, "RPBE": 0.44, "ωB97M-V": 1.94}, {"member": "HfF₄(100)", "note": "[surface] + 3 SiCl₄ → [vacancy] + HfFCl₃ + 3 SiFCl₃.", "r²SCAN+rVV10": 2.58, "HSE06-D3(BJ)": 2.3, "rev-vdW-DF2": 1.88, "RPBE": 0.08, "ωB97M-V": 2.68}, {"member": "HfF₄(100) with one added HfF₄ unit", "note": "[surface] + 3 SiCl₄ → [vacancy] + HfFCl₃ + 3 SiFCl₃. It starts from a rebuilt surface, 0.09 eV below the prepared one in r²SCAN+rVV10, in which the Hf atom has 6 F as neighbours. HSE06-D3(BJ), rev-vdW-DF2 and above all RPBE put the prepared surface below the rebuilt one, which shifts their values wherever only one side is rebuilt.", "r²SCAN+rVV10": 1.14, "ωB97M-V": 1.26}, {"member": "amorphous HfF₄", "note": "[surface] + 3 SiCl₄ → [vacancy] + HfFCl₃ + 3 SiFCl₃. Its own record lists a doubt.", "r²SCAN+rVV10": 1.93, "HSE06-D3(BJ)": 1.79, "rev-vdW-DF2": 1.42, "RPBE": -0.01, "ωB97M-V": 2.05}]}]}